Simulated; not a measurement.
{"material": "amorphous SiO₂/largely crystalline HfO₂ with an oxide layer of 75% Sn and 25% Ce", "family": "dipole layers between amorphous silica and largely crystalline hafnia", "design": {"dopant": "Sn", "codopant": "Ce", "share": 25}, "added_cations_1e14_per_cm2": {"Ce": 1.81, "Sn": 5.44}, "method": "Learned potentials made this structure. NEP89 quenched the two films, and PET-MAD relaxed them, and then, with every mass set to 25 u, melted the middle of the stack at 5000 K, held it at 3200 K for 4.5 ps, cooled it to 1400 K in 9 ps and then to 100 K, and relaxed it. r²SCAN at 500 eV (PAW, Γ point, dipole correction) then relaxed it for up to 12 steps, towards 0.12 eV/Å. Atoms tagged 0 stayed where the potentials put them, and those tagged 2 moved as one body. The undoped stacks' and crystalline oxides' values were calculated beforehand in the DFT code, with the same PAW files. A threshold shift is the vacuum step of a blank, which is the same stack with a layer of HfO₂, less this stack's.", "check_against_measurements": "This method missed its check: for six elements, differences between mean shifts were 0.32 V off, where 0.25 was allowed and predicting no change gives 0.44. That supports a large change's direction, and not its size. The other quantities are unchecked. No measured shift was compared for Ce. No measured shift was compared for Sn.", "limits": "There is no silicon channel, gate metal or fixed charge, and the layer was put at the interface by hand. The potentials have no explicit long-range electrostatics. PET-MAD's energies favour large dipoles more than r²SCAN's do, so it probably exaggerates differences between layers. The slab's free faces can set its gap. The melt's height is fixed by an assumed volume for each oxide, which the added thickness mostly repeats.", "note": "This is one small glass. Its step scatters from glass to glass by 0.6 to 1.2 V, depending on the layer, so only the mean of many is a prediction. A state's shares are as the DFT code divides it among the atoms, and another division would give other shares.", "zero_of_the_shifts": "The blank only adds HfO₂ to HfO₂, which should shift nothing, yet its vacuum step lies 0.26 ± 0.05 V from that of the stack with no layer, for an unknown cause. So the zero of these shifts is unsure by about that much, and those from the blank were mostly more negative than the measured ones. This layer's mean shift is negative from the blank and positive from the stack with no layer, so the calculation doesn't show which way it moves a threshold.", "threshold_shift_of_all_cells_V": {"mean": -0.17, "standard_error": 0.061, "cells": 120, "mean_from_the_stack_with_no_layer": 0.108}, "r2SCAN": {"vacuum_step_hafnia_less_silica_eV": -2.155, "slab_gap_eV": 0.342, "highest_filled_state_shares": {"O": 0.65, "Si": 0.01, "Hf": 0.0, "Sn": 0.0, "Ce": 0.34}, "lowest_empty_state_shares": {"O": 0.04, "Si": 0.0, "Hf": 0.0, "Sn": 0.0, "Ce": 0.95}, "threshold_shift_V": 1.01, "largest_force_left_eV_per_angstrom": 0.109, "dopants": {"Ce": {"effective_coordination_number": 3.7, "oxygen_bond_angstrom": 2.098, "share_of_its_oxygens_on_Si": 0.33, "share_of_its_oxygens_on_Hf": 0.56}, "Sn": {"effective_coordination_number": 4.96, "oxygen_bond_angstrom": 2.02, "share_of_its_oxygens_on_Si": 0.44, "share_of_its_oxygens_on_Hf": 0.6}}, "Si_O_Si_bridges": 42, "oxygens_on_one_Si": 13, "O_O_bonds": 0}, "structure_from_the_learned_potentials": {"cell_angstrom": [10.5, 10.5, 29.0], "elements": "O O O O O O O O O Si O O Si Si O Si Si Si O O O O O O O Si O O O O O Si O O O O O O O O O O Si Si Si O Si O O O Si O O O Si Si O O Si Si Si O Si O Si Si O O Si O Si Si O Hf O O Hf Hf Hf O O Hf Hf O O O O Hf O O O O Hf Hf Hf Hf Hf O O O O Hf Hf O O O Hf O Hf O O O Hf Hf O O Hf O O Hf O Hf O O O Hf Hf O O O O O O Hf O O O O O O O O O O Sn Sn O O Sn Sn O O O O Ce O O Sn O O O O O O Sn O O Ce", "tags": "011011101101010001010010001001110010000111001101111111010001000001001111211122121221111211221111112221122222122211212222221212211111221222121111111111111111111111111111", "positions_angstrom": [[2.528, 2.356, 7.686], [4.615, 0.254, 11.638], [3.393, 7.206, 15.609], [9.384, 2.866, 5.413], [2.905, 2.157, 12.305], [4.047, 2.441, 10.026], [4.778, 1.273, 14.034], [5.701, 1.542, 8.071], [6.785, 2.128, 10.38], [1.455, 7.71, 9.8], [9.777, 0.232, 5.682], [2.491, 7.184, 10.934], [1.121, 2.605, 8.46], [8.982, 0.953, 14.912], [4.651, 5.591, 5.143], [5.046, 5.304, 8.297], [5.757, 1.38, 6.458], [9.835, 9.607, 9.731], [10.267, 6.33, 7.498], [9.298, 2.411, 15.589], [6.161, 8.542, 7.8], [0.676, 4.146, 8.303], [0.221, 6.954, 15.319], [8.3, 8.687, 6.131], [2.06, 7.514, 8.284], [2.782, 2.344, 6.067], [9.687, 8.98, 13.005], [6.246, 7.569, 5.358], [6.214, 5.723, 7.266], [8.92, 8.488, 10.44], [0.931, 9.273, 9.905], [2.446, 5.879, 11.943], [2.756, 3.814, 5.379], [6.211, 10.37, 5.984], [9.378, 0.295, 10.839], [10.495, 1.789, 7.618], [9.468, 9.701, 8.137], [2.093, 6.323, 5.974], [4.251, 1.66, 5.845], [5.674, 8.73, 10.405], [1.427, 2.321, 10.024], [8.778, 6.402, 11.864], [6.706, 8.83, 6.304], [8.045, 3.649, 5.999], [5.608, 9.473, 11.829], [8.845, 0.899, 13.287], [3.29, 5.213, 5.962], [7.45, 6.892, 9.489], [2.337, 8.559, 18.695], [4.869, 6.628, 9.201], [3.72, 0.857, 12.866], [5.69, 4.066, 9.072], [4.859, 8.835, 13.125], [0.119, 6.838, 10.038], [1.117, 7.121, 7.012], [8.746, 10.071, 12.241], [1.428, 1.684, 5.418], [7.371, 4.934, 5.171], [9.78, 4.975, 8.265], [2.746, 2.878, 10.875], [6.162, 5.963, 5.66], [6.855, 2.518, 6.023], [9.676, 9.382, 6.566], [8.59, 4.231, 7.439], [10.389, 1.69, 5.986], [6.088, 7.724, 9.221], [3.717, 4.89, 7.492], [0.492, 8.458, 6.321], [8.931, 6.777, 10.234], [9.067, 5.103, 9.716], [5.538, 2.488, 9.4], [7.576, 5.726, 12.861], [3.602, 9.071, 23.857], [3.215, 4.337, 18.577], [0.128, 0.411, 20.139], [10.14, 10.451, 15.455], [1.852, 2.671, 23.427], [1.853, 7.92, 23.424], [0.511, 2.717, 16.914], [7.104, 6.63, 23.793], [1.52, 3.188, 18.689], [3.602, 5.256, 22.326], [5.353, 7.919, 23.425], [9.116, 5.382, 18.128], [1.259, 0.77, 17.816], [7.148, 5.339, 20.25], [10.329, 7.898, 19.354], [0.106, 0.006, 22.326], [5.048, 7.804, 18.239], [0.196, 5.551, 20.283], [0.1, 3.821, 23.85], [5.351, 9.386, 22.037], [1.983, 1.344, 19.609], [5.372, 1.16, 19.587], [5.578, 6.428, 19.646], [8.994, 5.886, 16.267], [7.703, 2.516, 17.023], [3.533, 5.689, 20.12], [0.103, 6.632, 23.793], [3.604, 1.381, 23.799], [1.853, 4.135, 22.035], [6.913, 8.822, 17.672], [3.596, 8.688, 17.059], [8.855, 9.39, 22.033], [1.855, 1.408, 21.845], [8.856, 6.661, 21.839], [8.852, 2.669, 23.42], [0.104, 9.073, 23.851], [8.69, 1.072, 19.668], [7.1, 3.82, 23.846], [5.349, 1.407, 21.839], [7.104, 1.38, 23.79], [8.879, 6.419, 19.72], [1.617, 6.966, 19.738], [5.352, 6.658, 21.841], [3.512, 0.081, 16.307], [5.351, 2.67, 23.42], [8.852, 4.138, 22.032], [8.858, 1.41, 21.837], [0.102, 5.255, 22.325], [1.855, 6.657, 21.841], [7.103, 0.003, 22.324], [5.652, 2.499, 16.454], [3.603, 3.822, 23.852], [6.356, 6.709, 12.69], [7.102, 5.255, 22.324], [3.603, 0.004, 22.33], [5.87, 6.012, 15.244], [1.055, 5.958, 12.806], [5.67, 0.097, 17.889], [7.25, 7.693, 19.344], [3.576, 0.193, 20.158], [1.856, 9.384, 22.033], [8.854, 7.922, 23.421], [7.015, 0.098, 20.29], [3.602, 6.63, 23.796], [0.103, 1.38, 23.796], [5.35, 4.136, 22.03], [8.395, 7.743, 16.783], [7.103, 9.071, 23.85], [7.034, 2.274, 18.96], [3.312, 4.415, 16.437], [9.407, 2.271, 18.167], [1.625, 8.983, 16.24], [10.102, 7.102, 13.37], [1.883, 5.895, 15.942], [8.537, 6.036, 14.197], [1.973, 5.983, 18.002], [5.385, 0.529, 15.746], [5.384, 4.48, 16.275], [8.522, 10.134, 18.21], [7.349, 4.19, 12.567], [10.101, 3.422, 12.067], [3.567, 5.915, 13.097], [8.577, 2.903, 11.254], [2.578, 4.49, 11.09], [7.513, 0.756, 15.702], [4.866, 7.102, 13.97], [7.494, 4.376, 16.4], [5.614, 8.969, 15.959], [3.884, 2.567, 19.305], [2.539, 10.361, 13.435], [0.347, 4.615, 16.192], [5.195, 4.961, 18.238], [1.764, 0.199, 15.187], [7.158, 9.827, 12.222], [1.596, 2.109, 15.432], [0.082, 9.345, 17.712]]}, "structure_after_r2SCAN": {"cell_angstrom": [10.5, 10.5, 29.0], "elements": "O O O O O O O O O Si O O Si Si O Si Si Si O O O O O O O Si O O O O O Si O O O O O O O O O O Si Si Si O Si O O O Si O O O Si Si O O Si Si Si O Si O Si Si O O Si O Si Si O Hf O O Hf Hf Hf O O Hf Hf O O O O Hf O O O O Hf Hf Hf Hf Hf O O O O Hf Hf O O O Hf O Hf O O O Hf Hf O O Hf O O Hf O Hf O O O Hf Hf O O O O O O Hf O O O O O O O O O O Sn Sn O O Sn Sn O O O O Ce O O Sn O O O O O O Sn O O Ce", "tags": "011011101101010001010010001001110010000111001101111111010001000001001111211122121221111211221111112221122222122211212222221212211111221222121111111111111111111111111111", "positions_angstrom": [[2.528, 2.356, 7.686], [4.608, 0.334, 11.564], [3.321, 7.29, 15.387], [9.384, 2.866, 5.413], [2.891, 2.242, 12.284], [4.014, 2.522, 9.999], [4.765, 1.37, 13.951], [5.701, 1.542, 8.071], [6.735, 2.097, 10.41], [1.462, 7.724, 9.798], [9.777, 0.232, 5.682], [2.483, 7.214, 10.958], [1.121, 2.605, 8.46], [8.919, 1.094, 14.801], [4.651, 5.591, 5.143], [5.046, 5.304, 8.297], [5.757, 1.38, 6.458], [9.846, 9.622, 9.716], [10.267, 6.33, 7.498], [9.207, 2.571, 15.435], [6.161, 8.542, 7.8], [0.676, 4.146, 8.303], [0.101, 7.128, 15.299], [8.3, 8.687, 6.131], [2.06, 7.514, 8.284], [2.782, 2.344, 6.067], [9.664, 9.048, 12.973], [6.246, 7.569, 5.358], [6.214, 5.723, 7.266], [8.94, 8.493, 10.418], [0.94, 9.283, 9.897], [2.453, 5.888, 11.929], [2.756, 3.814, 5.379], [6.211, 10.37, 5.984], [9.385, 0.315, 10.792], [10.495, 1.789, 7.618], [9.468, 9.701, 8.137], [2.093, 6.323, 5.974], [4.251, 1.66, 5.845], [5.638, 8.778, 10.355], [1.399, 2.306, 10.02], [8.819, 6.396, 11.828], [6.706, 8.83, 6.304], [8.045, 3.649, 5.999], [5.599, 9.553, 11.751], [8.796, 0.97, 13.193], [3.29, 5.213, 5.962], [7.439, 6.913, 9.505], [2.22, 8.701, 18.496], [4.863, 6.628, 9.205], [3.715, 0.935, 12.787], [5.708, 4.071, 9.065], [4.834, 8.92, 13.047], [0.145, 6.834, 10.073], [1.117, 7.121, 7.012], [8.727, 10.129, 12.181], [1.428, 1.684, 5.418], [7.371, 4.934, 5.171], [9.78, 4.975, 8.265], [2.705, 2.922, 10.842], [6.162, 5.963, 5.66], [6.855, 2.518, 6.023], [9.676, 9.382, 6.566], [8.59, 4.231, 7.439], [10.389, 1.69, 5.986], [6.074, 7.73, 9.213], [3.717, 4.89, 7.492], [0.492, 8.458, 6.321], [8.94, 6.798, 10.201], [9.066, 5.137, 9.699], [5.539, 2.491, 9.411], [7.551, 5.776, 12.791], [3.548, 9.216, 23.665], [3.154, 4.485, 18.347], [0.094, 0.556, 19.972], [10.109, 10.641, 15.366], [1.799, 2.816, 23.235], [1.8, 8.065, 23.232], [0.434, 2.84, 16.728], [7.051, 6.775, 23.601], [1.474, 3.317, 18.477], [3.548, 5.401, 22.134], [5.3, 8.064, 23.233], [9.041, 5.397, 17.994], [1.196, 0.881, 17.627], [7.073, 5.466, 20.068], [10.256, 7.991, 19.132], [0.053, 0.151, 22.134], [4.946, 8.018, 18.17], [0.141, 5.677, 20.093], [0.047, 3.966, 23.658], [5.298, 9.531, 21.845], [1.939, 1.482, 19.406], [5.337, 1.37, 19.43], [5.502, 6.567, 19.471], [8.918, 6.01, 16.164], [7.624, 2.661, 16.898], [3.448, 5.815, 19.922], [0.05, 6.777, 23.601], [3.551, 1.526, 23.607], [1.8, 4.28, 21.843], [6.849, 8.986, 17.587], [3.523, 8.746, 16.862], [8.802, 9.535, 21.841], [1.802, 1.553, 21.653], [8.803, 6.806, 21.647], [8.799, 2.814, 23.228], [0.05, 9.218, 23.659], [8.658, 1.202, 19.499], [7.047, 3.964, 23.654], [5.296, 1.552, 21.647], [7.051, 1.525, 23.598], [8.811, 6.523, 19.527], [1.556, 7.082, 19.524], [5.299, 6.803, 21.65], [3.476, 0.199, 16.25], [5.298, 2.814, 23.228], [8.799, 4.283, 21.84], [8.805, 1.555, 21.645], [0.049, 5.4, 22.133], [1.802, 6.802, 21.65], [7.05, 0.148, 22.132], [5.566, 2.641, 16.34], [3.55, 3.967, 23.661], [6.382, 6.817, 12.563], [7.049, 5.4, 22.133], [3.55, 0.149, 22.138], [5.836, 6.219, 15.184], [1.222, 6.128, 13.054], [5.733, 0.327, 17.752], [7.175, 7.815, 19.218], [3.541, 0.353, 19.964], [1.802, 9.529, 21.841], [8.801, 8.067, 23.229], [6.964, 0.242, 20.106], [3.549, 6.775, 23.605], [0.05, 1.525, 23.605], [5.297, 4.281, 21.838], [8.313, 7.855, 16.717], [7.05, 9.216, 23.658], [7.021, 2.475, 18.864], [3.257, 4.537, 16.217], [9.356, 2.361, 17.988], [1.589, 9.098, 16.02], [10.066, 7.171, 13.316], [1.803, 5.984, 15.661], [8.476, 6.14, 14.133], [1.928, 6.143, 17.76], [5.344, 0.656, 15.666], [5.325, 4.607, 16.071], [8.514, 10.236, 18.077], [7.272, 4.25, 12.571], [10.064, 3.467, 12.161], [3.702, 5.804, 12.942], [8.582, 3.007, 11.229], [2.426, 4.525, 11.049], [7.462, 0.876, 15.592], [4.846, 7.152, 13.787], [7.409, 4.498, 16.237], [5.544, 9.106, 15.898], [3.831, 2.744, 19.139], [2.545, 10.435, 13.362], [0.277, 4.732, 16.012], [5.122, 5.151, 18.022], [1.753, 0.361, 15.086], [7.146, 9.864, 12.164], [1.58, 2.266, 15.276], [0.019, 9.428, 17.493]]}, "run_times": ["melt and quench of 2 cells with the learned potential PET-MAD, 64 runs (168 atoms): 2,030 to 7,468 s each on 4 vCPUs (AMD EPYC, Intel Xeon).", "r²SCAN relaxation, 128 runs (168 atoms): 374 to 7,427 s each on 16 vCPUs (AMD EPYC, Intel Xeon).", "HSE06 single point, 3 runs (168 atoms): 549 to 1,929 s each on 16 vCPUs (AMD EPYC, Intel Xeon)."]}